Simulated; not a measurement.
{"material": "amorphous Sn₀.₉La₀.₁O₁.₉₅ on SiGe", "family": "amorphous insulators on silicon, germanium and other cubic channels", "design": {"channel": "SiGe", "host": "Sn", "guest": "La", "share": 0.1, "nitrogen": 0}, "what": "one periodic stack of amorphous Sn₀.₉La₀.₁O₁.₉₅ and SiGe(001), with two interfaces", "formula": "La4Sn38Ge44O98Si44", "method": "A stack is periodic, with two abrupt interfaces on SiGe(001), and has no native oxide, interlayer, hydrogen or fixed charge. The insulator has just enough extra anions to take the electrons of the faces' cut bonds. The channel is an unstrained, ordered cell of eight atoms, and not a random alloy. The insulator was melted and quenched between the faces by the learned potential PET-MAD, with every mass set to 25 u, under restraints that keep the channel whole, its back bonds free of anions, the anions apart and the film unpolarised. Then r²SCAN relaxed it for up to about eight steps at one k-point, with the channel's inner planes held, and lined up the two sides by the potentials at their atoms. The insulator's edges are medians over 6 cells of the glass alone, which PET-MAD quenched and r²SCAN relaxed. They are from PBE0 with 1/ε∞ of exact exchange, in one snapshot of PET-MAD's zero-point and 300 K vibrations. The channel's edges are HSE06's at r²SCAN's lattice, with the valence edge raised as spin–orbit coupling raises r²SCAN's. The code is our DFT code, but for the channel's lattice and spin–orbit shift and the glass's ε∞, which are VASP's.", "check_against_measurements": {"summary": "This method failed its check, against internal photoemission from one group on 12 channels and photoemission from seven groups on silicon. Between channels, a change in the insulator's conduction edge over the channel's valence edge was 0.68 eV off (root mean square), where 0.5 was allowed and predicting no change gives 0.70. A change of insulator was 0.69 eV off for electrons, against 0.64, and 0.87 for holes, against 0.92. Without silica, both were about twice as far off as predicting no change. Against internal photoemission, the conduction edges of insulators other than silica lay 0.5 eV too low on silicon, on average, and 0.5 eV too high on germanium. Barriers for holes were 0.7 eV too high on average, and Al₂O₃'s and HfO₂'s on silicon 0.9 to 2.3 eV too high. Nine of the alloy channels weren't compared, SiGe among them. The channel's gap, which the barrier for electrons subtracts, is unchecked, as are the density, the permittivity and the bonds.", "properties": {}}, "caveats": ["The potential feels no long-range field, and it sets where the ions near the interface end up, and so the interface's dipole. Melting eight pairs again in r²SCAN moved their mean barriers by up to 0.7 eV, and the standard errors leave that out.", "A stack has a gap if r²SCAN gives it over 0.3 eV at its one k-point. The others are averaged in, and the mean is unsound if they are the majority.", "By our own rule, a cell is partly crystallised if its cations' strongest Bragg peak is over half a perfect crystal's. Glassy ones have 0.15 to 0.4 of it, and some lie between.", "The hybrid's gaps of these glasses can miss those of real films by about 2 eV either way. Silica's is 9.9 eV against a measured 8.9 (Afanas'ev and Stesmans, 2000)."], "this_stack": {"electron_barrier_ev": -0.58, "hole_barrier_ev": 3.061, "r2scan_gap_at_one_k_point_ev": 0.097}, "mean_of_all_stacks": {"electron_barrier_ev": -0.892, "hole_barrier_ev": 3.372, "percent_with_a_gap": 50.0}, "partly_crystallised": false, "strongest_bragg_peak_of_the_cations": 0.226, "mean_atom_of_the_channel_faces": {"bonds_to_insulator_anions": 2.188, "bonds_to_insulator_cations": 0.0, "bonds_along_the_face": 0.0, "share_with_under_four_bonds": 0.062}, "largest_force_left_ev_angstrom": 0.173, "quench_ps": 13.8, "structure_from_learned_potential": {"lattice_angstrom": [[11.106, 0.0, 0.0], [0.0, 11.106, 0.0], [0.0, 0.0, 31.789]], "sites_fractional": [["Si", 0.997, 0.972, 0.4386], ["Ge", 0.2817, 0.2679, 0.4321], ["Si", 0.0155, 0.5232, 0.4403], ["Ge", 0.2253, 0.7357, 0.4436], ["Si", 0.5046, 0.0177, 0.435], ["Ge", 0.7135, 0.2286, 0.4393], ["Si", 0.4922, 0.4748, 0.4408], ["Ge", 0.784, 0.7645, 0.4422], ["Si", 0.1194, 0.3793, 0.3964], ["Ge", 0.3852, 0.1257, 0.3867], ["Si", 0.1209, 0.8681, 0.3915], ["Ge", 0.3856, 0.6258, 0.3995], ["Si", 0.6176, 0.3736, 0.3917], ["Ge", 0.8817, 0.1222, 0.3993], ["Si", 0.6258, 0.874, 0.3982], ["Ge", 0.8855, 0.6273, 0.3924], ["Si", 0.0018, 0.2498, 0.3525], ["Ge", 0.2455, 0.9988, 0.3494], ["Si", 0.0032, 0.7481, 0.3474], ["Ge", 0.2494, 0.5045, 0.3526], ["Si", 0.5063, 0.2527, 0.3461], ["Ge", 0.7486, 0.0012, 0.3526], ["Si", 0.505, 0.7511, 0.3527], ["Ge", 0.7488, 0.502, 0.3511], ["Si", 0.1223, 0.125, 0.3057], ["Ge", 0.3778, 0.375, 0.3057], ["Si", 0.1223, 0.625, 0.3057], ["Ge", 0.3778, 0.875, 0.3057], ["Si", 0.6223, 0.125, 0.3057], ["Ge", 0.8778, 0.375, 0.3057], ["Si", 0.6223, 0.625, 0.3057], ["Ge", 0.8778, 0.875, 0.3057], ["Si", 0.0027, 0.0, 0.262], ["Ge", 0.2472, 0.25, 0.262], ["Si", 0.0027, 0.5, 0.262], ["Ge", 0.2472, 0.75, 0.262], ["Si", 0.5027, 0.0, 0.262], ["Ge", 0.7472, 0.25, 0.262], ["Si", 0.5027, 0.5, 0.262], ["Ge", 0.7472, 0.75, 0.262], ["Si", 0.1223, 0.375, 0.2184], ["Ge", 0.3778, 0.125, 0.2184], ["Si", 0.1223, 0.875, 0.2184], ["Ge", 0.3778, 0.625, 0.2184], ["Si", 0.6223, 0.375, 0.2184], ["Ge", 0.8778, 0.125, 0.2184], ["Si", 0.6223, 0.875, 0.2184], ["Ge", 0.8778, 0.625, 0.2184], ["Si", 0.0027, 0.25, 0.1747], ["Ge", 0.2472, 0.0, 0.1747], ["Si", 0.0027, 0.75, 0.1747], ["Ge", 0.2472, 0.5, 0.1747], ["Si", 0.5027, 0.25, 0.1747], ["Ge", 0.7472, 0.0, 0.1747], ["Si", 0.5027, 0.75, 0.1747], ["Ge", 0.7472, 0.5, 0.1747], ["Si", 0.1223, 0.125, 0.131], ["Ge", 0.3778, 0.375, 0.131], ["Si", 0.1223, 0.625, 0.131], ["Ge", 0.3778, 0.875, 0.131], ["Si", 0.6223, 0.125, 0.131], ["Ge", 0.8778, 0.375, 0.131], ["Si", 0.6223, 0.625, 0.131], ["Ge", 0.8778, 0.875, 0.131], ["Si", 0.0033, 0.9972, 0.0853], ["Ge", 0.2506, 0.2476, 0.0864], ["Si", 0.0063, 0.5049, 0.0847], ["Ge", 0.2479, 0.7485, 0.0844], ["Si", 0.5028, 0.9926, 0.0872], ["Ge", 0.746, 0.2495, 0.0875], ["Si", 0.5086, 0.5034, 0.0862], ["Ge", 0.7455, 0.7532, 0.0856], ["Si", 0.1255, 0.3693, 0.0427], ["Ge", 0.3702, 0.1057, 0.0409], ["Si", 0.1208, 0.8703, 0.0375], ["Ge", 0.3998, 0.6429, 0.042], ["Si", 0.6327, 0.3815, 0.0422], ["Ge", 0.8895, 0.1411, 0.0436], ["Si", 0.6006, 0.8571, 0.0411], ["Ge", 0.8898, 0.649, 0.0397], ["Si", 0.0137, 0.2706, 0.9855], ["Ge", 0.2134, 0.0183, 0.9905], ["Si", 0.0049, 0.766, 0.9844], ["Ge", 0.2903, 0.4793, 0.0059], ["Si", 0.5183, 0.2862, 0.9891], ["Ge", 0.7347, 0.005, 0.0157], ["Si", 0.4348, 0.7495, 0.9726], ["Ge", 0.7879, 0.4879, 0.004], ["O", 0.9533, 0.8741, 0.9531], ["O", 0.1977, 0.1178, 0.5467], ["La", 0.7561, 0.4982, 0.5172], ["Sn", 0.6362, 0.0585, 0.8332], ["O", 0.2857, 0.6413, 0.7009], ["Sn", 0.9338, 0.0539, 0.9398], ["Sn", 0.8811, 0.2346, 0.5959], ["O", 0.9781, 0.2663, 0.7188], ["O", 0.7563, 0.5146, 0.949], ["O", 0.0954, 0.0204, 0.4714], ["O", 0.9463, 0.0813, 0.5717], ["Sn", 0.6592, 0.562, 0.7321], ["O", 0.6193, 0.4608, 0.785], ["La", 0.1897, 0.8586, 0.6962], ["O", 0.3364, 0.9298, 0.5569], ["Sn", 0.3182, 0.588, 0.6408], ["Sn", 0.9297, 0.6789, 0.7199], ["Sn", 0.2448, 0.7709, 0.5637], ["O", 0.0759, 0.1118, 0.9803], ["O", 0.5372, 0.4682, 0.888], ["O", 0.2693, 0.5179, 0.9512], ["O", 0.4779, 0.2848, 0.5284], ["O", 0.8191, 0.5872, 0.7631], ["O", 0.2366, 0.0135, 0.6386], ["O", 0.6497, 0.8208, 0.5654], ["O", 0.7183, 0.2921, 0.49], ["O", 0.9925, 0.0024, 0.7037], ["O", 0.5052, 0.6525, 0.6555], ["Sn", 0.3459, 0.0005, 0.7805], ["O", 0.7766, 0.6363, 0.6829], ["Sn", 0.2148, 0.6656, 0.9148], ["Sn", 0.792, 0.2783, 0.7324], ["Sn", 0.0759, 0.4783, 0.5715], ["O", 0.2237, 0.7379, 0.6274], ["O", 0.933, 0.471, 0.4762], ["O", 0.7109, 0.4158, 0.6978], ["O", 0.7299, 0.6359, 0.8563], ["O", 0.2469, 0.0071, 0.936], ["Sn", 0.0519, 0.3643, 0.6708], ["Sn", 0.1061, 0.0621, 0.5976], ["O", 0.4673, 0.139, 0.6691], ["O", 0.5364, 0.0177, 0.7824], ["O", 0.6453, 0.9305, 0.6845], ["O", 0.7994, 0.0647, 0.8001], ["O", 0.0189, 0.308, 0.8585], ["O", 0.7471, 0.0144, 0.9571], ["O", 0.8938, 0.8813, 0.4552], ["Sn", 0.5721, 0.072, 0.7181], ["O", 0.2879, 0.0005, 0.8401], ["O", 0.0541, 0.5136, 0.7113], ["O", 0.0112, 0.7562, 0.6693], ["O", 0.7409, 0.0643, 0.53], ["O", 0.5115, 0.6396, 0.9545], ["Sn", 0.7743, 0.5112, 0.6365], ["O", 0.4632, 0.8633, 0.6317], ["O", 0.5963, 0.2408, 0.7422], ["O", 0.7335, 0.1665, 0.8727], ["O", 0.1966, 0.0328, 0.7434], ["Sn", 0.0927, 0.4539, 0.8284], ["Sn", 0.6362, 0.9142, 0.9194], ["O", 0.1068, 0.7466, 0.8693], ["O", 0.1564, 0.4692, 0.6295], ["O", 0.8323, 0.323, 0.7929], ["O", 0.8389, 0.8458, 0.731], ["O", 0.2125, 0.2945, 0.6967], ["O", 0.3861, 0.3513, 0.9871], ["O", 0.2805, 0.1877, 0.481], ["Sn", 0.9324, 0.9765, 0.7649], ["O", 0.9446, 0.3709, 0.5578], ["O", 0.8451, 0.8644, 0.6201], ["O", 0.29, 0.7559, 0.9662], ["O", 0.4804, 0.8789, 0.9512], ["O", 0.7136, 0.9133, 0.8616], ["Sn", 0.73, 0.9733, 0.5826], ["Sn", 0.5139, 0.804, 0.6917], ["O", 0.0904, 0.8803, 0.5794], ["O", 0.3786, 0.3861, 0.4501], ["O", 0.4085, 0.964, 0.468], ["Sn", 0.2245, 0.5204, 0.7418], ["O", 0.7791, 0.3957, 0.873], ["O", 0.5158, 0.015, 0.8849], ["O", 0.2861, 0.8282, 0.7752], ["O", 0.9884, 0.8668, 0.8105], ["O", 0.6614, 0.5642, 0.5919], ["O", 0.0191, 0.127, 0.7906], ["Sn", 0.3588, 0.278, 0.6592], ["O", 0.1058, 0.3314, 0.9499], ["O", 0.9037, 0.226, 0.9507], ["O", 0.5862, 0.2678, 0.9451], ["O", 0.7662, 0.6881, 0.4884], ["O", 0.4977, 0.1519, 0.0086], ["O", 0.5735, 0.5182, 0.4781], ["O", 0.2181, 0.4174, 0.5404], ["Sn", 0.351, 0.9327, 0.8929], ["O", 0.7208, 0.7596, 0.9279], ["O", 0.0542, 0.2235, 0.6268], ["Sn", 0.6374, 0.6023, 0.911], ["Sn", 0.99, 0.7494, 0.6075], ["O", 0.0519, 0.6641, 0.9505], ["Sn", 0.4054, 0.0254, 0.6108], ["O", 0.5602, 0.0695, 0.5829], ["Sn", 0.6274, 0.1991, 0.5386], ["O", 0.0995, 0.6548, 0.5602], ["O", 0.7811, 0.0902, 0.6309], ["Sn", 0.9008, 0.1823, 0.838], ["O", 0.343, 0.1917, 0.7715], ["La", 0.9472, 0.4466, 0.9168], ["Sn", 0.6234, 0.3122, 0.8861], ["O", 0.9487, 0.0398, 0.8789], ["Sn", 0.2683, 0.3525, 0.9166], ["O", 0.1195, 0.6181, 0.4551], ["Sn", 0.1463, 0.2026, 0.7517], ["O", 0.0773, 0.7389, 0.7485], ["O", 0.3406, 0.2072, 0.602], ["O", 0.721, 0.3046, 0.5786], ["O", 0.3892, 0.4422, 0.7464], ["O", 0.7619, 0.1044, 0.7169], ["Sn", 0.2559, 0.0009, 0.5001], ["O", 0.9479, 0.5532, 0.8394], ["O", 0.5398, 0.2399, 0.834], ["O", 0.4126, 0.4372, 0.6456], ["O", 0.2316, 0.8087, 0.4962], ["O", 0.3475, 0.7561, 0.8831], ["O", 0.1651, 0.4985, 0.8842], ["Sn", 0.4776, 0.3223, 0.7807], ["La", 0.8889, 0.791, 0.8713], ["Sn", 0.8304, 0.9644, 0.6764], ["O", 0.5981, 0.1174, 0.4538], ["O", 0.4229, 0.9434, 0.718], ["O", 0.1936, 0.588, 0.8002], ["Sn", 0.781, 0.4946, 0.8191], ["O", 0.5608, 0.7042, 0.7401], ["O", 0.9154, 0.5851, 0.6018], ["O", 0.8814, 0.3679, 0.6447], ["O", 0.1557, 0.3694, 0.7777], ["Sn", 0.1477, 0.7693, 0.8078], ["Sn", 0.3071, 0.2682, 0.5405], ["O", 0.3862, 0.6501, 0.5769], ["O", 0.9262, 0.4051, 0.9926], ["Sn", 0.5488, 0.7113, 0.5964]]}, "structure_after_r2scan": {"lattice_angstrom": [[11.106, 0.0, 0.0], [0.0, 11.106, 0.0], [0.0, 0.0, 31.789]], "sites_fractional": [["Si", 0.9963, 0.9731, 0.4386], ["Ge", 0.2819, 0.2663, 0.435], ["Si", 0.0154, 0.5221, 0.4423], ["Ge", 0.2221, 0.7378, 0.4437], ["Si", 0.5024, 0.0165, 0.4367], ["Ge", 0.7082, 0.2298, 0.4427], ["Si", 0.49, 0.4763, 0.4408], ["Ge", 0.7818, 0.7682, 0.4427], ["Si", 0.1193, 0.3769, 0.3979], ["Ge", 0.382, 0.1245, 0.3878], ["Si", 0.1201, 0.8691, 0.3911], ["Ge", 0.3821, 0.628, 0.3998], ["Si", 0.6174, 0.3728, 0.3924], ["Ge", 0.8785, 0.1256, 0.401], ["Si", 0.6245, 0.8742, 0.3984], ["Ge", 0.8825, 0.6255, 0.3934], ["Si", 0.0007, 0.2499, 0.3533], ["Ge", 0.245, 0.9978, 0.3493], ["Si", 0.0014, 0.7462, 0.3484], ["Ge", 0.248, 0.5032, 0.3535], ["Si", 0.5048, 0.2514, 0.3474], ["Ge", 0.7483, 0.002, 0.3535], ["Si", 0.5039, 0.7509, 0.353], ["Ge", 0.748, 0.5003, 0.3512], ["Si", 0.1223, 0.125, 0.3057], ["Ge", 0.3778, 0.375, 0.3057], ["Si", 0.1223, 0.625, 0.3057], ["Ge", 0.3778, 0.875, 0.3057], ["Si", 0.6223, 0.125, 0.3057], ["Ge", 0.8778, 0.375, 0.3057], ["Si", 0.6223, 0.625, 0.3057], ["Ge", 0.8778, 0.875, 0.3057], ["Si", 0.0027, 0.0, 0.262], ["Ge", 0.2472, 0.25, 0.262], ["Si", 0.0027, 0.5, 0.262], ["Ge", 0.2472, 0.75, 0.262], ["Si", 0.5027, 0.0, 0.262], ["Ge", 0.7472, 0.25, 0.262], ["Si", 0.5027, 0.5, 0.262], ["Ge", 0.7472, 0.75, 0.262], ["Si", 0.1223, 0.375, 0.2184], ["Ge", 0.3778, 0.125, 0.2184], ["Si", 0.1223, 0.875, 0.2184], ["Ge", 0.3778, 0.625, 0.2184], ["Si", 0.6223, 0.375, 0.2184], ["Ge", 0.8778, 0.125, 0.2184], ["Si", 0.6223, 0.875, 0.2184], ["Ge", 0.8778, 0.625, 0.2184], ["Si", 0.0027, 0.25, 0.1747], ["Ge", 0.2472, 0.0, 0.1747], ["Si", 0.0027, 0.75, 0.1747], ["Ge", 0.2472, 0.5, 0.1747], ["Si", 0.5027, 0.25, 0.1747], ["Ge", 0.7472, 0.0, 0.1747], ["Si", 0.5027, 0.75, 0.1747], ["Ge", 0.7472, 0.5, 0.1747], ["Si", 0.1223, 0.125, 0.131], ["Ge", 0.3778, 0.375, 0.131], ["Si", 0.1223, 0.625, 0.131], ["Ge", 0.3778, 0.875, 0.131], ["Si", 0.6223, 0.125, 0.131], ["Ge", 0.8778, 0.375, 0.131], ["Si", 0.6223, 0.625, 0.131], ["Ge", 0.8778, 0.875, 0.131], ["Si", 0.0024, 0.9966, 0.0854], ["Ge", 0.2495, 0.249, 0.0868], ["Si", 0.0034, 0.5051, 0.0847], ["Ge", 0.2463, 0.7492, 0.085], ["Si", 0.5016, 0.9929, 0.0875], ["Ge", 0.7436, 0.2502, 0.0879], ["Si", 0.5059, 0.5059, 0.0862], ["Ge", 0.7452, 0.7552, 0.0866], ["Si", 0.1185, 0.3653, 0.0431], ["Ge", 0.3637, 0.1027, 0.0421], ["Si", 0.1168, 0.8649, 0.0374], ["Ge", 0.3898, 0.6383, 0.0412], ["Si", 0.6236, 0.3774, 0.0431], ["Ge", 0.8877, 0.1412, 0.0436], ["Si", 0.5961, 0.8532, 0.0417], ["Ge", 0.8801, 0.6436, 0.0394], ["Si", 0.0006, 0.2647, 0.9886], ["Ge", 0.207, 0.015, 0.9922], ["Si", 0.9954, 0.7587, 0.9859], ["Ge", 0.2788, 0.4733, 0.0066], ["Si", 0.508, 0.2814, 0.9905], ["Ge", 0.7286, 0.0042, 0.0193], ["Si", 0.4153, 0.7323, 0.973], ["Ge", 0.7759, 0.4827, 0.0048], ["O", 0.9415, 0.8683, 0.9557], ["O", 0.1885, 0.1111, 0.5484], ["La", 0.7503, 0.5066, 0.5176], ["Sn", 0.6207, 0.0439, 0.837], ["O", 0.2747, 0.6238, 0.7016], ["Sn", 0.9235, 0.0476, 0.942], ["Sn", 0.8745, 0.2235, 0.5977], ["O", 0.9688, 0.252, 0.7185], ["O", 0.7425, 0.5035, 0.9495], ["O", 0.0952, 0.0205, 0.4714], ["O", 0.9369, 0.0678, 0.5744], ["Sn", 0.6467, 0.5413, 0.7299], ["O", 0.608, 0.4456, 0.785], ["La", 0.1757, 0.845, 0.6969], ["O", 0.327, 0.9248, 0.5586], ["Sn", 0.3074, 0.5759, 0.6408], ["Sn", 0.9166, 0.6594, 0.7178], ["Sn", 0.2342, 0.7646, 0.565], ["O", 0.0673, 0.104, 0.9814], ["O", 0.526, 0.458, 0.8866], ["O", 0.2572, 0.5088, 0.9512], ["O", 0.4682, 0.2912, 0.5339], ["O", 0.8056, 0.5691, 0.7614], ["O", 0.227, 0.0002, 0.64], ["O", 0.6343, 0.8207, 0.5638], ["O", 0.709, 0.2958, 0.4934], ["O", 0.981, 0.983, 0.7038], ["O", 0.4928, 0.6418, 0.6534], ["Sn", 0.3323, 0.9873, 0.782], ["O", 0.7661, 0.6133, 0.6803], ["Sn", 0.1982, 0.6547, 0.9147], ["Sn", 0.7816, 0.2616, 0.7332], ["Sn", 0.0616, 0.469, 0.5703], ["O", 0.2248, 0.7316, 0.6287], ["O", 0.9373, 0.4791, 0.481], ["O", 0.6944, 0.3931, 0.6961], ["O", 0.7197, 0.6247, 0.8574], ["O", 0.2399, 0.0052, 0.9377], ["Sn", 0.0439, 0.3541, 0.6709], ["Sn", 0.0981, 0.051, 0.5992], ["O", 0.4594, 0.1225, 0.6714], ["O", 0.5244, 0.9983, 0.7855], ["O", 0.6343, 0.9156, 0.6858], ["O", 0.7828, 0.0458, 0.8034], ["O", 0.005, 0.2936, 0.8592], ["O", 0.7365, 0.0082, 0.9604], ["O", 0.8939, 0.8818, 0.4552], ["Sn", 0.5616, 0.0524, 0.7214], ["O", 0.2836, 0.9955, 0.842], ["O", 0.0439, 0.4985, 0.7126], ["O", 0.9997, 0.7347, 0.6666], ["O", 0.7354, 0.0763, 0.5344], ["O", 0.4915, 0.6258, 0.9519], ["Sn", 0.7546, 0.4896, 0.6326], ["O", 0.4587, 0.8564, 0.6316], ["O", 0.5878, 0.221, 0.7442], ["O", 0.7215, 0.1558, 0.8743], ["O", 0.1854, 0.0204, 0.7437], ["Sn", 0.079, 0.4378, 0.8287], ["Sn", 0.6229, 0.9037, 0.9252], ["O", 0.0912, 0.7337, 0.8689], ["O", 0.1414, 0.4638, 0.6289], ["O", 0.8209, 0.3068, 0.7938], ["O", 0.8256, 0.8265, 0.7294], ["O", 0.2032, 0.2863, 0.6979], ["O", 0.3749, 0.3449, 0.9889], ["O", 0.2824, 0.1856, 0.4841], ["Sn", 0.9096, 0.9612, 0.7648], ["O", 0.94, 0.3497, 0.5571], ["O", 0.8287, 0.8525, 0.6193], ["O", 0.2703, 0.745, 0.966], ["O", 0.4644, 0.8641, 0.9542], ["O", 0.6971, 0.9016, 0.8667], ["Sn", 0.7152, 0.9697, 0.5833], ["Sn", 0.5031, 0.7886, 0.6917], ["O", 0.0795, 0.8692, 0.5813], ["O", 0.3796, 0.3847, 0.451], ["O", 0.4066, 0.9625, 0.4698], ["Sn", 0.2154, 0.5007, 0.7423], ["O", 0.7652, 0.3852, 0.8729], ["O", 0.5038, 0.0058, 0.8898], ["O", 0.2669, 0.817, 0.7775], ["O", 0.9689, 0.8517, 0.8106], ["O", 0.6463, 0.562, 0.5888], ["O", 0.0016, 0.1095, 0.7904], ["Sn", 0.3565, 0.268, 0.6634], ["O", 0.0932, 0.3243, 0.9518], ["O", 0.8932, 0.22, 0.9515], ["O", 0.5761, 0.2656, 0.9464], ["O", 0.7634, 0.6946, 0.4894], ["O", 0.4895, 0.145, 0.0084], ["O", 0.5707, 0.5225, 0.478], ["O", 0.2078, 0.4106, 0.5411], ["Sn", 0.3389, 0.9241, 0.895], ["O", 0.7065, 0.747, 0.9305], ["O", 0.0466, 0.2108, 0.6284], ["Sn", 0.624, 0.5909, 0.9113], ["Sn", 0.9702, 0.7367, 0.6054], ["O", 0.0357, 0.6571, 0.9506], ["Sn", 0.3963, 0.0182, 0.6132], ["O", 0.5489, 0.0684, 0.5841], ["Sn", 0.6179, 0.2074, 0.5435], ["O", 0.0895, 0.6466, 0.5612], ["O", 0.7698, 0.0807, 0.6329], ["Sn", 0.8874, 0.1668, 0.8388], ["O", 0.3359, 0.1755, 0.7715], ["La", 0.9328, 0.4322, 0.9176], ["Sn", 0.611, 0.3015, 0.8868], ["O", 0.9361, 0.0284, 0.8812], ["Sn", 0.2522, 0.3427, 0.9181], ["O", 0.1204, 0.6181, 0.4543], ["Sn", 0.1278, 0.1873, 0.751], ["O", 0.0601, 0.7264, 0.7474], ["O", 0.3303, 0.1985, 0.6054], ["O", 0.7133, 0.3082, 0.5855], ["O", 0.3805, 0.4241, 0.7462], ["O", 0.757, 0.082, 0.721], ["Sn", 0.2529, 0.9973, 0.5017], ["O", 0.9352, 0.5384, 0.8379], ["O", 0.5265, 0.2252, 0.8359], ["O", 0.4016, 0.4255, 0.6437], ["O", 0.2262, 0.8063, 0.4968], ["O", 0.331, 0.7483, 0.8843], ["O", 0.1511, 0.4858, 0.8843], ["Sn", 0.4679, 0.3052, 0.7817], ["La", 0.8744, 0.7835, 0.8738], ["Sn", 0.8183, 0.9487, 0.6765], ["O", 0.595, 0.1169, 0.4555], ["O", 0.4117, 0.9247, 0.7199], ["O", 0.1777, 0.5729, 0.7996], ["Sn", 0.7675, 0.483, 0.8188], ["O", 0.5527, 0.6863, 0.7388], ["O", 0.8944, 0.5723, 0.5962], ["O", 0.877, 0.3608, 0.6447], ["O", 0.1467, 0.3506, 0.7794], ["Sn", 0.1259, 0.7518, 0.8068], ["Sn", 0.2976, 0.2628, 0.5446], ["O", 0.3752, 0.6446, 0.5737], ["O", 0.9137, 0.3997, 0.9939], ["Sn", 0.5346, 0.7072, 0.5945]]}, "definitions": "The barrier for holes is the channel's valence edge less the insulator's, and that for electrons is the insulator's conduction edge less the channel's. By our own rule, the glass's valence edge passes over one filled level for every 20 anions, which in oxides usually puts it 0.2 to 0.7 eV under the highest, and with nitrogen can put it further. Its conduction edge passes over up to as many empty levels that are spread over fewer than ten atoms.", "run_times": ["r²SCAN and HSE06 on the channel's crystal in our DFT code (8 atoms): 40 s on 16 vCPUs (AMD EPYC).", "melt, quench and vibrations of the glass with PET-MAD, 6 runs (109 atoms): 833 to 1,962 s each on 4 vCPUs (AMD EPYC, Intel Xeon).", "r²SCAN relaxation of the glass in our DFT code, 6 runs (109 atoms): 320 to 971 s each on 16 vCPUs (Intel Xeon).", "levels of the glass in our DFT code, once with HSE06 and twice with dielectric-dependent PBE0, 6 runs (109 atoms): 353 to 1,019 s each on 16 vCPUs (AMD EPYC, Intel Xeon).", "melt and quench of the insulator on the channel with PET-MAD, 10 runs (228 atoms): 591 to 2,009 s each on 16 vCPUs (AMD EPYC, Intel Xeon).", "r²SCAN relaxation of the stack in our DFT code, 10 runs (228 atoms): 285 to 948 s each on 16 vCPUs (AMD EPYC, Intel Xeon)."]}